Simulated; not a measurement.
{"formula": "CaH4As2O8", "space_group": "P-1", "property": "surface energy and band edges", "of": {"face": "(1 -1 0)", "termination": "H, with O at 0.43 Å beneath it as cut"}, "method": {"name": "r²SCAN on a slab, with HSE06 for the band edges that are marked so", "program": "dft", "known_error": "In our tests on ten faces, ionisation energies were on average 0.4 eV off in HSE06 and 0.8 in r²SCAN, and up to 1.1 and 1.7 too low (MgO), and seven faces' affinities 0.3 and 0.4 eV off on average, and up to 0.9 and 1.2; the surface energy is untested."}, "notes": ["The band edges are the crystal's own, and leave out the face's states in the gap.", "The cut isn't flat, but goes round some atoms.", "The cut breaks 11.5 Ca–O (2.42 to 2.76 Å) bonds per nm², besides 2.9 H···O (1.93 Å) hydrogen bonds, for the two new faces together.", "The slab is bare and stoichiometric. A learned potential (PET-OMat) chose its cut and starting positions, from which r²SCAN relaxed it, with its middle held. A reconstruction may have been missed.", "The remaining notes are on the crystal's structure and ground state.", "The gap in r²SCAN is typically 20 to 30% too narrow, by our tests."], "caution": "Some of these results are doubtful; see the notes after them.", "structure": {"cell": {"a": 5.724, "b": 7.681, "c": 8.545, "alpha": 110.28, "beta": 109.77, "gamma": 92.68}, "sites": [["Ca", "2i", 0.1866, 0.8116, 0.4163], ["H", "1a", 0, 0, 0], ["H", "1h", 0.5, 0.5, 0.5], ["H", "2i", 0.1401, 0.6056, 0.7614], ["H", "2i", 0.2243, 0.4841, 0.0085], ["H", "2i", 0.4227, 0.1766, 0.0691], ["As", "2i", 0.1704, 0.2326, 0.3135], ["As", "2i", 0.4851, 0.239, 0.8427], ["O", "2i", 0.0251, 0.0924, 0.3759], ["O", "2i", 0.0327, 0.4331, 0.3284], ["O", "2i", 0.1607, 0.1361, 0.1012], ["O", "2i", 0.2201, 0.3248, 0.8131], ["O", "2i", 0.2616, 0.5987, 0.1206], ["O", "2i", 0.4237, 0.7908, 0.9539], ["O", "2i", 0.4714, 0.3325, 0.4564], ["O", "2i", 0.497, 0.9405, 0.3267]], "relaxed_in": "r²SCAN", "starting_structure": "a measured one from the Crystallography Open Database", "slab": {"atoms": 150, "thickness_A": 23.4, "surface_cell": {"a": 8.54, "b": 9.06, "gamma": 115.8}}}, "values": {"surface_energy_J_per_m2": 0.41, "ionisation_energy_eV": 7.75, "electron_affinity_eV": 2.91, "ionisation_energy_hse06_eV": 8.62, "electron_affinity_hse06_eV": 2.53, "gap_at_face_eV": 4.37, "filled_surface_states_above_valence_top_eV": 0.47, "tensile_surface_stress_averaged_over_directions_N_per_m": -0.1, "outer_atoms_move_out_from_slab_middle_A": {"H": -0.38}}, "ground_state": {"method": "r²SCAN", "program": "dft", "energy_above_hull_meV_per_atom": 23, "magnetic_order": "none"}, "notes_on_the_results": {"notes": ["Relaxing moves H atoms by up to 1.5 Å, so the values are of a face that has rearranged, and may no longer end as it was cut."]}, "run_times": {"this_property": ["The learned potential PET-OMat, first guess at the structure, which DFT may not use (30 atoms): 15 s on 4 vCPUs (AMD EPYC).", "The learned potential PET-OMat, screening and relaxations of candidate slabs, 5 runs: from 3.4 min (at most 128 atoms, 1 face) to 23 min (at most 128 atoms, 15 faces) on 16 vCPUs (Intel Xeon), summing to 50 min.", "r²SCAN single point, 21 runs: from 6 s (30 atoms, 48 k-points) to 8.4 min (90 atoms, 80 k-points, cell with vacuum) on 16 vCPUs, summing to 29 min.", "r²SCAN relaxation in a fixed cell, 6 runs (cell with vacuum): from 28 s (60 atoms, 6 k-points, 11 steps) to 63 s (180 atoms, 4 k-points, 8 steps) on 16 vCPUs, summing to 4.4 min.", "r²SCAN single point with band energies, 4 runs: from 8 s (30 atoms, 36 k-points, bands at 1 k-point) to 2.0 min (150 atoms, 9 k-points, bands at 17 k-points, cell with vacuum) on 16 vCPUs, summing to 5.5 min.", "r²SCAN single point with band energies (30 atoms, 24 k-points, bands at 1 k-point): 13 s on 4 vCPUs (Intel Xeon).", "HSE06 single point with band energies (30 atoms, 24 k-points, bands at 3 k-points): 61 s on 16 vCPUs (Intel Xeon).", "HSE06 single point, 3 runs (cell with vacuum): from 2.2 min (60 atoms, 6 k-points) to 5.7 min (120 atoms, 4 k-points) on 16 vCPUs (Intel Xeon), summing to 12 min.", "Together these used 27 vCPU-hours.", "These runs were for 5 cuts of its faces together."]}}